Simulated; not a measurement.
{"formula": "As5Te7At", "space_group": "Cm", "property": "electric field gradients and quadrupole couplings", "method": {"name": "r²SCAN+rVV10", "program": "dft", "known_error": "In our tests on 74 crystals, 83 quadrupole couplings of various elements lay typically 10% from the measured ones, and within 25% four times in five, though small ones can be far off."}, "notes": ["The gradients are for atoms at rest. Vzz is the tensor's principal value of largest size. A coupling is the size of eQVzz/h, for the isotope's tabulated quadrupole moment Q (Stone, IAEA, INDC(NDS)-0833, 2021). A site's number counts its element's sites in the structure's order.", "Spin–orbit coupling is left out, which can move the gradients at and beside Te and At. In our tests it moved some heavy elements' by next to nothing, and Bi's in Bi₂Se₃ by over half.", "We haven't compared a gradient at At with measurement, so the known error doesn't cover it.", "The remaining notes are on the crystal's structure and ground state.", "Nearly all the compounds of At from which the hull is built are copies of like elements' compounds, so a missing competing phase is likelier than usual.", "Spin–orbit coupling, left out unless a result names it, is strong in At. In our r²SCAN tests it raised four astatides' formation energies by 0.2 eV per At atom, lowered KAtF₄'s by as much, and narrowed the astatides' gaps by up to 0.9 eV.", "With spin–orbit coupling a gap in r²SCAN+rVV10 is usually too narrow, so it needn't be nearer the real one than the gap without."], "caution": "The crystal's structure or ground state is in some doubt; see the notes after the results.", "structure": {"cell": {"a": 14.938, "b": 4.028, "c": 14.069, "beta": 111.23}, "sites": [["As", "2a", 0, 0, 0], ["As", "2a", 0.0444, 0, 0.6753], ["As", "2a", 0.3089, 0, 0.7798], ["As", "2a", 0.3541, 0, 0.4587], ["As", "2a", 0.6838, 0, 0.2388], ["Te", "2a", 0.1619, 0, 0.376], ["Te", "2a", 0.1915, 0, 0.0908], ["Te", "2a", 0.5017, 0, 0.8617], ["Te", "2a", 0.5765, 0, 0.5625], ["Te", "2a", 0.7724, 0, 0.8894], ["Te", "2a", 0.8552, 0, 0.611], ["Te", "2a", 0.8774, 0, 0.3287], ["At", "2a", 0.4581, 0, 0.1415]], "relaxed_in": "r²SCAN+rVV10", "starting_structure": "a guess, made by putting other elements into another crystal's structure, with its cell estimated from like compounds, by learned potentials and a fit to DFT's volumes"}, "values": {"sites": {"As1": {"Vzz_1e21_V_per_m2": -8.84, "asymmetry": 0.24, "Vzz_axis": "towards a neighbouring Te", "isotope": "75As", "quadrupole_coupling_size_MHz": 66.5, "highest_NQR_line_MHz": 33.6}, "As2": {"Vzz_1e21_V_per_m2": -12.9, "asymmetry": 0.07, "Vzz_axis": "at 49° to its shortest bond (to Te)", "isotope": "75As", "quadrupole_coupling_size_MHz": 96.7, "highest_NQR_line_MHz": 48.4}, "As3": {"Vzz_1e21_V_per_m2": -9.58, "asymmetry": 0.35, "Vzz_axis": "at 54° to its shortest bond (to Te)", "isotope": "75As", "quadrupole_coupling_size_MHz": 72.0, "highest_NQR_line_MHz": 36.8}, "As4": {"Vzz_1e21_V_per_m2": -4.56, "asymmetry": 0.65, "Vzz_axis": "at 23° to its shortest bond (to Te)", "isotope": "75As", "quadrupole_coupling_size_MHz": 34.3, "highest_NQR_line_MHz": 18.3}, "As5": {"Vzz_1e21_V_per_m2": 3.29, "asymmetry": 0.05, "Vzz_axis": "at 60° to its shortest bond (to Te)", "isotope": "75As", "quadrupole_coupling_size_MHz": 24.7, "highest_NQR_line_MHz": 12.4}, "Te1": {"Vzz_1e21_V_per_m2": 21.9, "asymmetry": 0.12}, "Te2": {"Vzz_1e21_V_per_m2": 32.9, "asymmetry": 0.13}, "Te3": {"Vzz_1e21_V_per_m2": 21.0, "asymmetry": 0.23}, "Te4": {"Vzz_1e21_V_per_m2": -55.1, "asymmetry": 0.38}, "Te5": {"Vzz_1e21_V_per_m2": -55.0, "asymmetry": 0.39}, "Te6": {"Vzz_1e21_V_per_m2": 35.2, "asymmetry": 0.34}, "Te7": {"Vzz_1e21_V_per_m2": 10.5, "asymmetry": 0.6}, "At": {"Vzz_1e21_V_per_m2": 42.3, "asymmetry": 0.55}}}, "ground_state": {"method": "r²SCAN+rVV10", "program": "dft", "energy_above_hull_meV_per_atom": 13, "magnetic_order": "none"}, "notes_on_the_results": {"notes": ["By Löwdin's projections, As1's p orbital along the axis of Vzz holds 1.05 electrons, and the two across it 0.97 each on average; As2's p orbital along the axis of Vzz holds 1.19 electrons, and the two across it 0.98 each on average; As3's p orbital along the axis of Vzz holds 1.14 electrons, and the two across it 0.97 each on average. These counts move charge from anions to cations, so they compare only between sites with like neighbours, and to about 0.03 electron. In our tests such counts followed large changes of a gradient, but not always those of about 10%.", "The remaining notes are on the crystal's structure and ground state.", "In r²SCAN+rVV10, a gap as narrow as this crystal's is often half the real one, or less."]}, "run_times": {"this_property": ["r²SCAN+rVV10 single point with electric field gradients (13 atoms, 135 k-points): 18 s on 16 vCPUs (AMD EPYC).", "r²SCAN+rVV10 single point (13 atoms, 135 k-points): 49 s on 16 vCPUs (Intel Xeon).", "Together these used 18 vCPU-minutes."]}}